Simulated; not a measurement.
{"formula": "ZrPdAg", "space_group": "P6_3/mmc", "property": "electric field gradients and quadrupole couplings", "method": {"name": "r²SCAN", "program": "our DFT code", "known_error": "In our tests on 74 crystals, 83 quadrupole couplings of various elements lay typically 10% from the measured ones, and within 25% four times in five, though small ones can be far off."}, "notes": ["The gradients are for atoms at rest. Vzz is the tensor's principal value of largest size. A coupling is the size of eQVzz/h, for the isotope's tabulated quadrupole moment Q (Stone, IAEA, INDC(NDS)-0833, 2021).", "The gradient at Pd is what is left of large parts that cancel. In our repeats of gradients over 0.3 × 10²¹ V/m² that passed our other checks, our DFT code's and VASP's sizes differed by over a quarter at 3 of 36 sites of Pd and 12 of 55 of Pt."], "caution": "Some of these results are doubtful; see the notes after them.", "structure": {"cell": {"a": 4.746, "c": 5.562}, "sites": [["Zr", "2c", "1/3", "2/3", 0.25], ["Pd", "2d", "1/3", "2/3", 0.75], ["Ag", "2a", 0, 0, 0]], "relaxed_in": "r²SCAN", "starting_structure": "a calculated one from the Alexandria database"}, "values": {"sites": {"Zr": {"Vzz_1e21_V_per_m2": 3.8, "asymmetry": 0.0, "isotope": "91Zr", "quadrupole_coupling_size_MHz": 16.2, "highest_NQR_line_MHz": 4.85}, "Pd": {"Vzz_1e21_V_per_m2": 4.84, "asymmetry": 0.0, "Vzz_axis": "along c (towards a neighbouring Zr)", "isotope": "105Pd", "quadrupole_coupling_size_MHz": 77.2, "highest_NQR_line_MHz": 23.2}, "Ag": {"Vzz_1e21_V_per_m2": -1.84, "asymmetry": 0.0}}}, "ground_state": {"method": "r²SCAN", "program": "our DFT code", "energy_above_hull_meV_per_atom": 49, "magnetic_order": "none"}, "notes_on_the_results": {"notes": ["By Löwdin's projections, Pd's d orbitals hold 9.23 electrons, and dxy + dx²−y² − (dxz + dyz)/2 − dz² is 0.00, with z along the axis of Vzz. These counts move charge from anions to cations, so they compare only between sites with like neighbours, and to about 0.03 electron. A positive imbalance makes Vzz more positive, but uneven p orbitals, which aren't counted, often outweigh it.", "At Zr and Ag, a coarser mesh of k-points may change the gradient by up to a quarter, or by 0.04 × 10²¹ V/m² where it is small.", "The remaining notes are on the crystal's structure and ground state.", "The crystal lies 49 meV per atom above another structure of this formula, one from OQMD in space group I4mm."]}, "run_times": {"this_property": ["Our DFT code, r²SCAN single point with electric field gradients, 2 runs (6 atoms): 48 s (2,352 k-points) and 49 s (4,335 k-points) on 4 vCPUs (Intel Xeon).", "Our DFT code, r²SCAN single point (6 atoms, 1,089 k-points): 22 s on 4 vCPUs (Intel Xeon).", "Together these used 7.9 vCPU-minutes."]}}